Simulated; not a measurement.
{"formula": "Al2(HPO3)3", "space_group": "P6_3/m", "property": "electronic permittivity and Born charges", "method": {"name": "HSE06 perturbation theory, with the ions held, on the structure from r²SCAN", "program": "dft", "known_error": "In our tests of HSE06 on 19 crystals without moments, the electronic permittivity was typically 2% from the measured one, and at worst 35% too low, but no tested crystal was molecular or hydrogen-bonded."}, "notes": ["The indices and the reflectance, at normal incidence, hold well below the gap and above the vibrations, and the polarisability is by Clausius and Mossotti's relation. A single permittivity is a mean over directions, and the single index and the reflectance follow from the mean electronic permittivity. The principal indices are listed lowest first, and the birefringence is their spread.", "Tensors have x along a and y in the plane of a and b, and a Born tensor is that of the atom at its site's listed position, with a row for each direction of the field. An element's sites are numbered in the structure's order.", "The structure's stability wasn't tested in HSE06.", "The remaining notes are on the crystal's structure and ground state.", "The gap in r²SCAN is typically 20 to 30% too narrow, by our tests."], "structure": {"cell": {"a": 7.878, "c": 7.105}, "sites": [["Al", "4f", "1/3", "2/3", 0.0555], ["H", "6h", 0.0152, 0.1764, 0.25], ["P", "6h", 0.3612, 0.0495, 0.25], ["O", "6h", 0.1367, 0.5175, 0.25], ["O", "12i", 0.1654, 0.7217, 0.571]], "relaxed_in": "r²SCAN", "starting_structure": "a measured one from the Crystallography Open Database"}, "values": {"electronic_permittivity": 2.44, "refractive_index": 1.56, "principal_refractive_indices": [1.557, 1.557, 1.573], "birefringence": 0.016, "reflectance_below_the_gap": 0.048, "electronic_polarisability_Å3_per_formula_unit": 14.8, "electronic_permittivity_tensor": [[2.42, 0, 0], [0, 2.42, 0], [0, 0, 2.47]], "born_charges_e": [{"site": "Al", "mean": 3.28, "tensor": [[3.17, -0.23, 0], [0.23, 3.17, 0], [0, 0, 3.52]]}, {"site": "H", "mean": -0.22, "tensor": [[-0.22, 0.01, 0], [0.05, -0.25, 0], [0, 0, -0.18]]}, {"site": "P", "mean": 3.04, "tensor": [[2.19, -0.08, 0], [-0.37, 3.58, 0], [0, 0, 3.35]]}, {"site": "O1", "mean": -1.81, "tensor": [[-1.58, -0.86, 0], [-0.78, -2.27, 0], [0, 0, -1.58]]}, {"site": "O2", "mean": -1.6, "tensor": [[-1.79, -0.06, 0.75], [-0.13, -1.04, 0.14], [0.71, 0.06, -1.97]]}]}, "ground_state": {"method": "r²SCAN", "program": "dft", "energy_above_hull_meV_per_atom": 0, "magnetic_order": "none"}, "run_times": {"this_property": ["HSE06 single point (34 atoms, 2×2×2 k-mesh): 16 s on 16 vCPUs (Intel Xeon).", "HSE06 DFPT permittivity and Born charges with their ground state (34 atoms, 2×2×2 k-mesh, further k-points of its own for the field's response): 36 s on 16 vCPUs (AMD EPYC).", "Together these used 14 vCPU-minutes."]}}